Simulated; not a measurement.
{"formula": "LaMn2Si2B", "space_group": "P4/mmm", "property": "surface energy and work function", "of": {"face": "(1 0 0)", "termination": "half a plane of MnSi2, with LaMnB at 2.06 Å beneath it as cut"}, "method": {"name": "r²SCAN on a slab", "program": "dft", "known_error": "In our r²SCAN tests on four faces of Fe and Ni, work functions were 0.25 to 1.0 eV too low, and Fe's mean surface energy matched measurement; other magnets' are untested."}, "notes": ["The slab was started in the crystal's magnetic order, and no other was tried at the face.", "The surface stress is rough: in our test on one face of a metal, it went from 0.8 to 1.9 N/m with the mesh and the thickness.", "The moments are sizes, for each element's outermost atoms, however deep those lie. Each is within a sphere whose radius is about 0.4 of its atom's shortest bond, so a change in that bond at the face changes the value by that alone.", "The cut leaves half of one plane on each side, and a face that ends in a whole plane can have very different values.", "The cut breaks 17.5 La–Si (3.18 Å), 8.8 La–Mn (3.45 Å), 8.8 Mn–Mn (2.92 Å), 8.8 Mn–Si (2.55 Å), 4.4 Mn–B (2.06 Å) and 4.4 Si–Si (2.52 Å) bonds per nm², for the two new faces together.", "The slab is bare and stoichiometric. A learned potential (PET-OMat) chose its cut and starting positions, from which r²SCAN relaxed it. A reconstruction may have been missed, and no other thickness was tried.", "The remaining notes are on the crystal's structure and ground state.", "r²SCAN can give a metal moments that are too large, or that the real one lacks, and can choose the wrong order."], "caution": "The crystal's structure or ground state is in some doubt; see the notes after the results.", "structure": {"cell": {"a": 4.126, "c": 5.529}, "sites": [["La", "1a", 0, 0, 0], ["Mn", "2e", 0, 0.5, 0.5], ["Si", "2h", 0.5, 0.5, 0.2282], ["B", "1b", 0, 0, 0.5]], "relaxed_in": "r²SCAN", "starting_structure": "a calculated one, made by putting other elements into a structure from the Materials Project or the Crystallography Open Database and relaxing it with the learned potential PET-OMat", "slab": {"atoms": 36, "thickness_A": 12.4, "surface_cell": {"a": 4.13, "b": 11.06, "gamma": 90.0}}}, "values": {"surface_energy_J_per_m2": 1.65, "work_function_eV": 4.72, "tensile_surface_stress_averaged_over_directions_N_per_m": 0.1, "outer_atoms_move_out_from_slab_middle_A": {"Mn": -0.09, "Si": -0.04}, "moment_within_spheres_of_topmost_atoms_μB": {"Mn": 2.83}, "their_moment_within_spheres_in_the_crystal_μB": {"Mn": 2.7}}, "ground_state": {"method": "r²SCAN", "program": "dft", "energy_above_hull_meV_per_atom": 111, "magnetic_order": "ferromagnetic", "kind_of_order_is_decided_in_this_method": false}, "notes_on_the_results": {"notes": ["Another cut of this face gives 1.65 J/m², as the mean of its two sides.", "The remaining notes are on the crystal's structure and ground state.", "The magnetic order is undecided, since the lowest states are too close to rank with confidence."]}, "run_times": {"this_property": ["The learned potential PET-OMat, first guess at the structure, which DFT may not use (6 atoms): 8 s on 4 vCPUs (Intel Xeon).", "The learned potential PET-OMat, screening and relaxations of candidate slabs, 3 runs (at most 96 atoms): from 38 s (1 face) to 2.0 min (12 faces) on 16 vCPUs, summing to 3.7 min.", "r²SCAN relaxation in a fixed cell, 6 runs (spin-polarised, cell with vacuum): from 17 s (12 atoms, 81 k-points, 6 steps) to 2.8 min (48 atoms, 27 k-points, 5 steps) on 16 vCPUs, summing to 6.7 min.", "r²SCAN single point, 12 runs (spin-polarised): from 17 s (6 atoms, 2,240 k-points) to 90 s (48 atoms, 56 k-points, cell with vacuum) on 16 vCPUs, summing to 7.7 min.", "Together these used 4.8 vCPU-hours.", "These runs were for 6 cuts of its faces together."]}}